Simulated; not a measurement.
{"formula": "Ca5Mo2N7", "space_group": "P-1", "property": "Seebeck coefficient against doping and temperature", "of": {"carriers": "electrons"}, "method": {"name": "Boltzmann equation at a constant relaxation time, on r²SCAN's bands with spin–orbit coupling", "program": "The DFT code and BoltzTraP2 26.3.1", "known_error": "In our only tests with gaps over 1 eV in r²SCAN, on three oxides and TiCoSb, whose gaps reach 2.2 eV, it fell short of all 14 measured coefficients, typically by a third. Our checks add no k-points between the lines that a note describes, so a value can occasionally be off by several times what they show, above all where many bands cross near an edge, as in a supercell."}, "notes": ["Each mass is that of one parabolic band with as many electrons and the same conductivity or Seebeck coefficient.", "The values without an axis are for grains of all orientations side by side. In so low a symmetry the axes are the conductivity's principal ones, which are found anew at each doping and temperature.", "While one sign of carrier conducts, the coefficient depends on how the relaxation time changes with energy, and not on its length. The second set of values has scattering in proportion to the density of states, which in doped crystals missed measurements by more, nearly always falling short, and sometimes had the wrong sign.", "The highest power factor is sought among the dopings of 10¹⁷ to 10²¹ per cm³ that give the coefficient the carriers' own sign, and leave the Fermi level within 0.5 eV of the gap.", "Doping only moves the Fermi level in the static crystal's bands, which is crude at 10²¹ per cm³. Phonon drag and polarons are left out, and whether the crystal can be so doped or so heated isn't calculated.", "The remaining notes are on the crystal's structure and ground state.", "The gap in r²SCAN is typically 20 to 30% too narrow, by our tests."], "structure": {"cell": {"a": 6.145, "b": 8.923, "c": 8.942, "alpha": 63.99, "beta": 84.44, "gamma": 88.69}, "sites": [["Ca", "2i", 0.0974, 0.2081, 0.4298], ["Ca", "2i", 0.2065, 0.4211, 0.6431], ["Ca", "2i", 0.2446, 0.0168, 0.043], ["Ca", "2i", 0.3291, 0.6003, 0.1837], ["Ca", "2i", 0.4027, 0.8483, 0.7467], ["Mo", "2i", 0.0846, 0.3509, 0.0253], ["Mo", "2i", 0.3756, 0.7874, 0.4211], ["N", "2i", 0.0129, 0.5497, 0.8165], ["N", "2i", 0.0916, 0.8197, 0.9591], ["N", "2i", 0.134, 0.6756, 0.4015], ["N", "2i", 0.2619, 0.9516, 0.4759], ["N", "2i", 0.3685, 0.291, 0.0296], ["N", "2i", 0.4569, 0.1226, 0.7834], ["N", "2i", 0.457, 0.3579, 0.4117]], "relaxed_in": "r²SCAN", "starting_structure": "a guess, made by putting other elements into another crystal's structure, and relaxing or resizing it with learned potentials"}, "values": {"net_doping_per_cm3": [1e+18, 1e+19, 1e+20, 1e+21], "seebeck_coefficient_microvolt_per_K": {"300 K": [-624, -427, -235, -73], "600 K": [-709, -510, -314, -130], "900 K": [-747, -554, -357, -165]}, "seebeck_coefficient_with_scattering_by_density_of_states_microvolt_per_K": {"300 K": [-565, -368, -179, -37], "600 K": [-659, -461, -265, -91], "900 K": [-708, -514, -317, -133]}, "seebeck_coefficient_by_axis_microvolt_per_K": {"best conducting": {"300 K": [-612, -414, -222, -67], "600 K": [-699, -501, -305, -124], "900 K": [-741, -546, -349, -158]}, "second": {"300 K": [-637, -439, -246, -73], "600 K": [-711, -513, -316, -127], "900 K": [-745, -555, -357, -164]}, "third": {"300 K": [-650, -453, -262, -97], "600 K": [-742, -544, -347, -160], "900 K": [-778, -584, -386, -190]}}, "conductivity_over_relaxation_time_1e18_per_ohm_m_s": {"300 K": [0.012, 0.11, 1.1, 8.0], "600 K": [0.0083, 0.083, 0.81, 6.6], "900 K": [0.0066, 0.066, 0.64, 5.6]}, "conductivity_over_relaxation_time_by_axis_1e18_per_ohm_m_s": {"best conducting": {"300 K": [0.019, 0.19, 1.7, 11], "600 K": [0.012, 0.12, 1.2, 9.3], "900 K": [0.0094, 0.093, 0.91, 7.7]}, "second": {"300 K": [0.013, 0.13, 1.3, 10], "600 K": [0.01, 0.1, 0.98, 8.1], "900 K": [0.008, 0.079, 0.78, 6.8]}, "third": {"300 K": [0.0028, 0.028, 0.28, 2.7], "600 K": [0.0026, 0.026, 0.26, 2.5], "900 K": [0.0024, 0.024, 0.24, 2.3]}}, "undoped_seebeck_coefficient_microvolt_per_K": {"900 K": -386}, "undoped_seebeck_coefficient_with_scattering_by_density_of_states_microvolt_per_K": {"900 K": -460}, "undoped_seebeck_coefficient_by_axis_microvolt_per_K": {"best conducting": {"900 K": -159}, "second": {"900 K": -646}, "third": {"900 K": -523}}, "undoped_conductivity_over_relaxation_time_1e18_per_ohm_m_s": {"900 K": 0.00071}, "undoped_conductivity_over_relaxation_time_by_axis_1e18_per_ohm_m_s": {"best conducting": {"900 K": 0.0011}, "second": {"900 K": 0.00081}, "third": {"900 K": 0.00024}}, "undoped_carriers_of_each_sign_per_cm3": {"900 K": 7.5e+16}, "fermi_level_above_the_conduction_band_bottom_eV": {"300 K": [-0.13, -0.07, 0.0, 0.1], "600 K": [-0.31, -0.19, -0.07, 0.08], "900 K": [-0.52, -0.34, -0.16, 0.04]}, "conductivity_mass_in_electron_masses": {"300 K": [2.4, 2.5, 2.6, 3.5], "600 K": [3.4, 3.4, 3.5, 4.2], "900 K": [4.3, 4.3, 4.4, 5.0]}, "seebeck_mass_in_electron_masses": {"300 K": [2.8, 2.8, 2.8, 2.5], "600 K": [2.6, 2.6, 2.6, 2.5], "900 K": [2.5, 2.5, 2.5, 2.3]}, "highest_power_factor_over_relaxation_time_1e10_W_per_m_K2_s": {"300 K": 7.0, "600 K": 12, "900 K": 15}, "doping_at_that_power_factor_per_cm3": {"300 K": 3e+20, "600 K": 5e+20, "900 K": 8e+20}, "seebeck_coefficient_at_that_power_factor_microvolt_per_K": {"300 K": -161, "600 K": -176, "900 K": -183}, "gap_of_these_bands_eV": 1.48}, "ground_state": {"method": "r²SCAN", "program": "dft", "energy_above_hull_meV_per_atom": 11, "magnetic_order": "none"}, "notes_on_the_results": {"notes": ["The bands have a gap of 1.48 eV, against a gap of 1.48 eV without spin–orbit coupling.", "Within 0.3 eV of their bottom, the conduction bands have minima at the zone-boundary point k = (0.5, 0, 0.5) (one valley), at the zone-boundary point k = (0.5, 0, 0) (one valley, 0.12 eV higher) and at a point near k = (0.43, −0.31, 0.33) (2 valleys, 0.20 eV higher). Here k is in the reciprocal axes of the conventional cell. Valleys with a barrier of under 15 meV between them count as one. Where two bands cross, the interpolation can make the crossing look like a valley.", "The sums count the calculated bands' states within 1.2 eV of the band edges, with BoltzTraP2's limit on the Fermi function's argument (fd._FD_XMAX) set to 60. For the second set, our script finds the mean squared velocity at each energy in bins of 0.005 meV, on up to eight randomly shifted k-meshes.", "BoltzTraP2 interpolated the bands from 596 k-points that symmetry leaves distinct, and misses further points near the edges by about 1 meV. The crystal's lattice planes lie up to 8.0 Å apart, so each k-point near a band edge was put on a line of 16 across the zone, at right angles to those planes. As a check, the sums were repeated with lines of half as many, and with a Fourier series that is smoother from one line to the next, each time with other random shifts. That changes the given tables of Seebeck coefficients and conductivities by 2% or less, with a coefficient's size taken as at least 86 μV/K and at most 500.", "The undoped values hang on the gap, and the coefficient above all on the assumption that electrons and holes have the same relaxation time. At 900 K they hold only for a perfect crystal, since a real one's defects can outnumber so few carriers. At 300 and 600 K so few carriers cross the gap that they aren't given."]}, "run_times": {"this_property": ["r²SCAN+SOC single point with band energies, 2 runs (28 atoms, 36 k-points): 94 s (bands at 50 k-points) and 3.7 min (bands at 160 k-points) on 16 vCPUs (Intel Xeon).", "r²SCAN+SOC single point with band energies, 3 runs (28 atoms, 36 k-points, bands at 140 k-points): 2.8 to 8.1 min each on 16 vCPUs (Intel Xeon), summing to 14 min.", "BoltzTraP2, band interpolation and Boltzmann transport, 3 runs (28 atoms, 9 bands): from 10 s (300 irreducible k-points) to 13 s (596 irreducible k-points) on 4 vCPUs (AMD EPYC), summing to 35 s.", "BoltzTraP2, band interpolation and search for valleys (28 atoms, 9 bands, 182 irreducible k-points): 2 s on 4 vCPUs (AMD EPYC).", "Together these used 5.1 vCPU-hours."]}}